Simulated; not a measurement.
{"formula": "AlSiPS", "space_group": "P3m1", "property": "refractive index and optical absorption", "method": {"name": "r²SCAN+rVV10 by independent particles, moved to HSE06's gap, without excitons, local fields, phonons or spin–orbit coupling", "program": "dft", "known_error": "In our tests on 54 crystals with direct gaps over 1.2 eV, it missed the refractive index measured below the gap by 3% on average, while Abbe numbers were about a quarter too high, and absorption near the edge was often only half the measured."}, "notes": ["Local fields would lower the index and the absorption most for light polarised perpendicular to its layers. In our tests on four layered semiconductors, that index less the one within the layers was 0.2 to 0.6 too high, so a large birefringence may be half the real one, and a small one many times too small or of the wrong sign.", "The onsets share the error of HSE06's gap. In our tests on 150 semiconductors to which it gave 1 to 4 eV, HSE06 missed the measured gap by 0.3 eV on average, and was up to about 1 eV too narrow in ionic ones.", "Coordinates of k are in the reciprocal axes of the conventional cell.", "The remaining notes are on the crystal's structure and ground state.", "The gap in r²SCAN+rVV10 is typically 20 to 30% too narrow, by our tests."], "values": {"refractive_index_at_long_wavelengths": 2.64, "electronic_permittivity": 6.97, "refractive_index_at_589_nm": 2.84, "refractive_index_at_589_nm_by_polarisation": {"across c": 2.94, "along c": 2.65}, "birefringence_at_long_wavelengths": 0.235, "birefringence_at_589_nm": 0.286, "abbe_number": null, "onset_of_direct_absorption_at_1_per_μm_eV": 2.76, "onset_above_band_gap_eV": 1.06, "onset_of_direct_absorption_at_10_per_μm_eV": 3.26, "direct_absorption_at_589_nm_per_μm": 0, "efficiency_of_an_ideal_solar_cell_0.5_μm_thick_by_direct_absorption_percent": 4.2}, "structure": {"cell": {"a": 3.554, "c": 7.82}, "sites": [["Al", "1a", 0, 0, 0], ["Si", "1a", 0, 0, 0.3121], ["P", "1b", "1/3", "2/3", 0.4399], ["S", "1c", "2/3", "1/3", 0.8691]], "relaxed_in": "r²SCAN+rVV10", "starting_structure": "a calculated one from the Alexandria database"}, "ground_state": {"method": "r²SCAN+rVV10", "program": "dft", "energy_above_hull_meV_per_atom": 110, "magnetic_order": "none"}, "notes_on_the_results": {"notes": ["Every transition is moved up by 0.48 eV, which makes the least direct gap 2.75 eV, as in HSE06. The band gap in HSE06 is 1.70 eV, and without phonons nothing is absorbed between the two.", "The transition across r²SCAN+rVV10's least direct gap, at a point near k = (0.32, 0, 0.21), is weak: its Kane energy 2|p|²/m is 0.97 eV, as a mean over polarisations (1.1 across c and 0.76 along c). The first transition at that point whose mean Kane energy is 1 eV or more lies 1.65 eV higher.", "The polarisations' onsets lie close together: their spread, from where one reaches 1 per μm to where all do, is 0.01 eV.", "Up to 10 eV, the mean ε₂, smoothed by 0.1 eV, has peaks of 3.7 at 3.9 eV, 16 at 4.9 eV, 14 at 5.8 eV and 12 at 7.2 eV.", "The mean index rises by 0.2001 from 656 to 486 nm, for an Abbe number of 9.2, which doesn't count, since the crystal absorbs at or near those wavelengths.", "Sunlight (AM1.5G) offers 22.4 mA/cm² above the band gap of 1.70 eV, of which a film 500 nm thick on a mirror, with no reflection at its front, absorbs 3.4 by direct transitions. With only the radiative loss of a perfect absorber with that gap, a film's efficiency would be 4.2%. With so indirect a gap a real film also absorbs with a phonon's help, as silicon does, and could be far more efficient."]}, "run_times": {"this_property": ["HSE06 single point with band energies (4 atoms, 243 k-points, bands at 4 k-points): 14 s on 16 vCPUs (AMD EPYC).", "r²SCAN+rVV10 single point with independent-particle optics (4 atoms, 243 k-points, 26 bands, k·p interpolation between the k-points): 14 s on 4 vCPUs (AMD EPYC).", "r²SCAN+rVV10 single point with independent-particle optics (4 atoms, 243 k-points, 1 k-point for the optics, 8 empty bands): 9 s on 4 vCPUs (AMD EPYC).", "Together these used 5.3 vCPU-minutes."]}}